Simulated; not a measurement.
{"formula": "Y4CoPt3", "space_group": "Pmm2", "property": "magnetic moments under pressure", "method": {"name": "r²SCAN, from cells of slightly less and more volume with the shape and atoms relaxed, at 0 K", "program": "dft", "known_error": "In our tests of r²SCAN on three strongly magnetic metals, the net moment's fall with pressure was within 12% of the measured one in two of them, but three times too small in YFe₂, and in 29 crystals whose d ln m/d ln V was 1 or more, another meta-GGA found no magnetic order in half, and typically differed by a factor of two in the rest."}, "notes": ["The values leave out spin–orbit coupling.", "The remaining notes are on the crystal's structure and ground state.", "r²SCAN puts the magnetic metals Cr, Fe and Co too low in energy beside many of their compounds, so one that has been made can seem unstable, most of all where that element is among its competing phases.", "r²SCAN can give a metal moments that are too large, or that the real one lacks, and can choose the wrong order."], "values": {"log_moment_slope_with_log_volume": 1.02, "hydrostatic_bulk_modulus_GPa": 92.6}, "structure": {"cell": {"a": 3.862, "b": 4.258, "c": 10.744}, "sites": [["Y", "1a", 0, 0, 0], ["Y", "1b", 0, 0.5, 0.2841], ["Y", "1c", 0.5, 0, 0.5037], ["Y", "1d", 0.5, 0.5, 0.782], ["Pt", "1a", 0, 0, 0.7302], ["Pt", "1b", 0, 0.5, 0.5541], ["Pt", "1c", 0.5, 0, 0.2178], ["Co", "1d", 0.5, 0.5, 0.0748]], "relaxed_in": "r²SCAN", "starting_structure": "a guess, made by putting other elements into a known structure and scaling its cell"}, "ground_state": {"method": "r²SCAN", "program": "dft", "energy_above_hull_meV_per_atom": 61, "magnetic_order": "ferromagnetic"}, "notes_on_the_results": {"notes": ["With 2% less and more volume (steps of 0.02 in ln V), and the shape and atoms relaxed, in the same magnetic order, the pressure changes by +1.91 and −1.80 GPa, which is a bulk modulus of 92.6 GPa. Each 1% of volume changes a by 0.48%, b by 0.08% and c by 0.44%.", "The integral of the spin density's size, which is 0.35 μB per atom, changes by −2.17% when squeezed and by +1.90% when stretched, so d ln m/d ln V is 1.02. The net moment changes by −0.066 and +0.049 μB per formula unit."]}, "run_times": {"this_property": ["r²SCAN relaxation in a fixed cell, 8 runs (8 atoms, 528 k-points, spin-polarised): from 38 s (3 steps) to 2.6 min (4 steps) on 16 vCPUs, summing to 9.6 min."]}}